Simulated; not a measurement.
{"formula": "La2IrIn", "space_group": "P4/mmm", "property": "plasma frequency and Fermi velocity", "method": {"name": "r²SCAN", "program": "The DFT code and BoltzTraP2 26.3.1", "known_error": "In our tests on 28 metals, its plasma frequencies missed the measured ones by 13% in the median and were mostly too high, most of all in the magnets Fe and FeSn, at 1.7 and 2.6 times the measured."}, "notes": ["BoltzTraP2 interpolated the bands from 440 irreducible k-points. The sums over the Fermi surface are at 300 K, without spin–orbit coupling. The plasma frequency is Drude's, unscreened. All electrons are taken to have one mean free path λ, which isn't calculated. Correlations that make electrons heavier are left out."], "values": {"plasma_frequency_eV": 4.24, "rms_fermi_velocity_1e5_m_per_s": 5.3, "resistivity_times_mean_free_path_1e-16_ohm_m2": 15.7, "lowest_plasma_frequency_eV": 3.15, "highest_plasma_frequency_eV": 4.69, "resistivity_times_mean_free_path_along_best_axis_1e-16_ohm_m2": 12.8, "resistivity_times_mean_free_path_along_worst_axis_1e-16_ohm_m2": 28.6}, "structure": {"cell": {"a": 3.593, "c": 8.427}, "sites": [["La", "2g", 0, 0, 0.2056], ["Ir", "1c", 0.5, 0.5, 0], ["In", "1d", 0.5, 0.5, 0.5]], "relaxed_in": "r²SCAN", "starting_structure": "a calculated one from the Alexandria database"}, "ground_state": {"method": "r²SCAN", "program": "dft", "energy_above_hull_meV_per_atom": 107, "magnetic_order": "none"}, "notes_on_the_results": {"notes": ["The plasma frequency is 4.69 eV in the ab plane and 3.15 along c, with a root mean square of 4.24. On their own k-mesh, these sums have 0.67 states per eV and atom at the Fermi level.", "The resistivity times λ is 12.8 × 10⁻¹⁶ Ω m² in the ab plane and 28.6 along c, with a harmonic mean of 15.7.", "The remaining notes are on the crystal's structure and ground state.", "Another structure of this formula, one from Alexandria in space group Cmcm, lies 103 meV per atom below the crystal."]}, "run_times": {"this_property": ["r²SCAN single point with band energies, 5 runs (4 atoms, 384 k-points): from 8 s (bands at 75 k-points) to 23 s (bands at 192 k-points) on 4 vCPUs (Intel Xeon), summing to 78 s.", "BoltzTraP2, band interpolation and Boltzmann transport, 3 runs (4 atoms, 5 bands): from 6 s (75 irreducible k-points) to 8 s (440 irreducible k-points) on 4 vCPUs (AMD EPYC), summing to 21 s.", "Together these used 6.6 vCPU-minutes."]}}